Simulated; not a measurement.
{"formula": "KScHBP2O9", "space_group": "P-1", "property": "relaxed structure and formation energy", "method": {"name": "r²SCAN", "program": "dft", "known_error": "On oxides and halides in our tests, it missed measured formation enthalpies by 0.07 eV per atom and volumes by 1% on average. Its competing phases and elements may have used any of our builds. Put on one zero, their energies agreed within 0.13 meV per atom in nine of ten, but about one magnetic run in fifty ended in another state."}, "notes": ["The hull is built from a list of measured and predicted phases of these elements, in the same method. Most of those were relaxed by a learned potential and then loosely by DFT, which in a few left the potential's cell as it was.", "In our tests the cohesive energies of 22 transition metals missed by 0.4 eV per atom on average, and a compound carries its elements' errors in proportion.", "A label such as P1 counts that element's sites, in the structure's order.", "Our list of phases has no other structure of this formula, so none was compared.", "The gap in r²SCAN is typically 20 to 30% too narrow, by our tests."], "structure": {"cell": {"a": 5.277, "b": 8.327, "c": 8.33, "alpha": 88.69, "beta": 79.77, "gamma": 86.8}, "sites": [["K", "2i", 0.2208, 0.3205, 0.119], ["Sc", "2i", 0.2201, 0.8027, 0.1983], ["H", "2i", 0.0911, 0.8741, 0.5222], ["B", "2i", 0.3909, 0.7289, 0.5613], ["P", "2i", 0.2868, 0.9427, 0.8068], ["P", "2i", 0.3073, 0.426, 0.7015], ["O", "2i", 0.0384, 0.998, 0.7445], ["O", "2i", 0.0614, 0.3646, 0.8], ["O", "2i", 0.2202, 0.8043, 0.4568], ["O", "2i", 0.2212, 0.8264, 0.952], ["O", "2i", 0.2432, 0.6059, 0.6647], ["O", "2i", 0.3732, 0.3387, 0.5353], ["O", "2i", 0.437, 0.0812, 0.8475], ["O", "2i", 0.4691, 0.8467, 0.6679], ["O", "2i", 0.4677, 0.5921, 0.2063]], "relaxed_in": "r²SCAN", "before_relaxation": {"source": "a measured one from the Crystallography Open Database", "space_group": "P-1", "cell": {"a": 5.27, "b": 8.274, "c": 8.389, "alpha": 88.22, "beta": 79.7, "gamma": 86.67}, "sites": [["K", "2i", 0.2204, 0.3218, 0.1195], ["Sc", "2i", 0.2235, 0.8037, 0.1965], ["H", "2i", 0.099, 0.862, 0.501], ["B", "2i", 0.3862, 0.7308, 0.5586], ["P", "2i", 0.2868, 0.9387, 0.8077], ["P", "2i", 0.3055, 0.4249, 0.7001], ["O", "2i", 0.0314, 0.9947, 0.7555], ["O", "2i", 0.0589, 0.3637, 0.7979], ["O", "2i", 0.2152, 0.8053, 0.4537], ["O", "2i", 0.2351, 0.8178, 0.9503], ["O", "2i", 0.2408, 0.6047, 0.6594], ["O", "2i", 0.3731, 0.3341, 0.5377], ["O", "2i", 0.4374, 0.0781, 0.846], ["O", "2i", 0.4636, 0.8479, 0.6643], ["O", "2i", 0.4717, 0.5916, 0.2075]]}}, "values": {"formation_energy_eV_per_atom": -2.655, "energy_above_hull_meV_per_atom": 0, "cohesive_energy_eV_per_atom": 5.7, "band_gap_eV": 5.59, "gap_is_direct": false, "least_direct_gap_eV": 5.61, "density_g_per_cm3": 2.79, "volume_Å3_per_atom": 11.99, "magnetic_order": "none", "dimensions_of_bonding": 3, "is_polar": false, "nearest_neighbours_Å": {"H–O": 0.97, "B–O": 1.45, "P–O": 1.51, "Sc–O": 2.06, "K–O": 2.82}, "neighbours": {"K": "10 O at 2.82 to 3.15 Å [3 more O at 3.70 to 3.74 Å]", "Sc": "6 O at 2.06 to 2.15 Å [ScO₆ octahedron, angles 82 to 101°]", "H": "1 O at 0.97 Å, facing 1 O at 2.11 Å (O–H···O 139°)", "B": "4 O at 1.45 to 1.49 Å", "P1 and P2": "4 O at 1.51 to 1.57 Å", "O1 and O7": "1 P at 1.51 to 1.54 Å, 1 Sc at 2.07 to 2.10 Å (P–O–Sc 132 to 147°) and 1 K at 3.07 to 3.15 Å", "O2, O4 and O9": "1 P at 1.52 to 1.53 Å, 1 Sc at 2.06 to 2.13 Å (P–O–Sc 126 to 144°) and 2 K at 2.84 to 3.09 Å", "O3": "1 H at 0.97 Å, 1 B at 1.47 Å and 1 Sc at 2.15 Å (B–O–Sc 134°)", "O5 and O8": "1 B at 1.46 to 1.49 Å, 1 P at 1.55 to 1.57 Å (B–O–P 126 to 132°) and 1 K at 2.82 to 2.90 Å", "O6": "1 B at 1.45 Å and 1 P at 1.55 Å (B–O–P 134°)"}, "shortest_distances_of_other_pairs_Å": {"K–P": 3.44, "K–Sc": 3.71}, "lowest_mixture_of_other_formulas": [{"formula": "KScP2O7", "space_group": "P2_1/c", "share_of_atoms": 0.629, "formation_energy_eV_per_atom": -2.874}, {"formula": "KB5O7(OH)2·H2O", "space_group": "P2_1/c", "share_of_atoms": 0.191, "formation_energy_eV_per_atom": -2.145, "structure_is_from": "the Materials Project"}, {"formula": "H3BO3", "space_group": "P3_2", "share_of_atoms": 0.067, "formation_energy_eV_per_atom": -1.61, "structure_is_from": "the Materials Project"}, {"formula": "BPO4", "space_group": "I-4", "share_of_atoms": 0.057, "formation_energy_eV_per_atom": -2.48, "structure_is_from": "the Materials Project"}, {"formula": "ScPO4", "space_group": "I4_1/amd", "share_of_atoms": 0.057, "formation_energy_eV_per_atom": -3.164, "structure_is_from": "the Materials Project"}], "energy_above_that_mixture_meV_per_atom": -10}, "measured": ["Measured at 295 K: a = 5.270 Å, b = 8.274 Å, c = 8.389 Å, α = 88.22°, β = 79.70° and γ = 86.67° (Menezes et al., Zeitschrift für Kristallographie - New Crystal Structures 221, 251, 2006; COD 8102947). The relaxed volume is 0.1% larger. In the measured cell, the relaxed fractional coordinates put every atom but H within 0.10 Å of its measured place, and every H within 0.21 Å. A measured place of H is often rough, above all where it was found with X-rays, which hardly see H and put it too near the atom that it is bonded to.", "Measured: volume 11.97 Å³/atom (295 K, diffraction)."], "notes_on_the_results": {"notes": ["DFT reaches this structure both by itself and after a learned potential has taken the relaxation's first steps. No distortion of lower symmetry was looked for, except any that an order of spins or orbitals brings, so the crystal may be unstable against one.", "Through its 6 O, Sc shares corners with 1 B and 5 P. Through its 4 O, B shares corners with 1 Sc and 3 P. Through its 4 O, P1 shares corners with 3 Sc and 1 B. Through its 4 O, P2 shares corners with 2 Sc and 2 B. That count leaves out K.", "The formation energy is relative to bcc K, hcp Sc (ferromagnetic in r²SCAN, unlike the real metal; the moments lower that metal by about 40 meV per Sc atom), H₂ molecules, α-rhombohedral B, black P (measured enthalpies usually start from red P or else from white P, which lies higher) and O₂ molecules.", "No moments survive from a start with parallel spins.", "The band gap is indirect, from the zone-boundary point k = (0, 0.5, 0) to a point near k = (0.27, −0.24, 0.02). The least direct gap lies at the zone-boundary point k = (0, 0.5, 0). Here k is in the reciprocal axes of the conventional cell."]}, "run_times": {"relaxation_and_ground_state": ["The learned potential PET-MAD, first guess at the structure, which DFT may not use (30 atoms): 23 s on 4 vCPUs (AMD EPYC).", "r²SCAN single point, 3 runs (30 atoms): from 13 s (32 k-points, spin-polarised) to 18 s (112 k-points) on 16 vCPUs (AMD EPYC), summing to 46 s.", "r²SCAN relaxation, 2 runs (30 atoms): 13 s (20 k-points, 7 steps) and 16 s (32 k-points, 6 steps) on 16 vCPUs (AMD EPYC).", "r²SCAN single point with band energies, 2 runs (30 atoms, 32 k-points): 16 s (bands at 111 k-points) and 16 s (bands at 30 k-points) on 16 vCPUs (AMD EPYC).", "Together these used 30 vCPU-minutes."]}}